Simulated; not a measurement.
{"formula": "C6H6N4O2", "space_group": "P-1", "property": "Bader charges", "method": {"name": "r²SCAN+rVV10, with Bader's analysis of the density", "program": "our DFT code", "known_error": "In our tests on over 100 crystals, our DFT code's and VASP's mean charges of an element differed by 0.01 e in the median, and by about 0.3 e at most, in perchlorates, where our DFT code's match a calculation with all the electrons."}, "notes": ["Sites are numbered by element in the order of the structure's list, and are given only where an element's atoms differ by 0.05 e or more.", "A Bader charge is not an oxidation state: in a salt it's usually smaller, and in an alloy it also counts how the atoms share the space.", "Our own script averages the atoms' charges, and gives any maximum of the density on a bond between two like atoms of a non-metal or metalloid to those atoms.", "The remaining notes are on the crystal's structure and ground state.", "In a crystal of molecules, the gap in r²SCAN+rVV10 was typically 35 to 45% narrower than by G₀W₀ in our tests."], "structure": {"cell": {"a": 4.983, "b": 7.008, "c": 9.858, "alpha": 71.62, "beta": 80.42, "gamma": 80.26}, "sites": [["C", "2i", 0.0041, 0.3152, 0.2079], ["C", "2i", 0.0366, 0.062, 0.7492], ["C", "2i", 0.0824, 0.0907, 0.2738], ["C", "2i", 0.1913, 0.7014, 0.4253], ["C", "2i", 0.2245, 0.0226, 0.8618], ["C", "2i", 0.3216, 0.8516, 0.4426], ["H", "2i", 0.1755, 0.5698, 0.0892], ["H", "2i", 0.2279, 0.5451, 0.4912], ["H", "2i", 0.2809, 0.3236, 0.7986], ["H", "2i", 0.4069, 0.3505, 0.1353], ["H", "2i", 0.4683, 0.8163, 0.5198], ["H", "2i", 0.4671, 0.1651, 0.9359], ["O", "2i", 0.2345, 0.6087, 0.7684], ["O", "2i", 0.2684, 0.8504, 0.9483], ["N", "2i", 0.0174, 0.7446, 0.3287], ["N", "2i", 0.2098, 0.4174, 0.1329], ["N", "2i", 0.2658, 0.045, 0.3678], ["N", "2i", 0.3373, 0.1806, 0.8618]], "relaxed_in": "r²SCAN+rVV10", "starting_structure": "a measured one from the Crystallography Open Database"}, "values": {"mean_charges_e": {"C": 0.91, "H": 0.37, "O": -1.25, "N": -1.3}, "charges_of_unlike_sites_e": {"C1": 1.61, "C2": 0.57, "C3": 0.56, "C4": 0.58, "C5": 1.57, "C6": 0.56, "H1": 0.48, "H2": 0.1, "H3": 0.51, "H4": 0.5, "H5": 0.14, "H6": 0.5, "N1": -1.27, "N2": -1.31, "N3": -1.26, "N4": -1.35}, "mean_basin_volumes_Å3": {"C": 7.4, "H": 3.7, "O": 15.9, "N": 15.4}}, "ground_state": {"method": "r²SCAN+rVV10", "program": "our DFT code", "energy_above_hull_meV_per_atom": 176, "magnetic_order": "none"}, "run_times": {"this_property": ["Our DFT code, r²SCAN+rVV10 single point with Bader charges (36 atoms, 140 k-points): 24 s on 16 vCPUs (AMD EPYC)."]}}